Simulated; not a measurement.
{"property": "migration barrier of a dopant or an impurity", "host": "SrTiO3", "host_structure": "tetragonal", "guest": "Ca", "defect": "interstitial Ca", "charge": 2, "unpaired_electrons": 0, "choice_of_charge": "Only this charge was tried. It needn't be the stable one at a given Fermi level.", "definition": "The highest point of the lowest path that was found on which the guest can travel without end in at least one direction, counted from the defect's lowest form (a form is a relaxed local minimum), at a fixed charge and spin. As for diffusion in equilibrium, the path needn't pass through that form, though a guest that starts there has to get out of it first. The guest may take a host atom's site while that atom stays beside it (within 3.3 Å for the lowest form, unless the path has a lower one, and about 4.7 Å on the way, or 0.3 Å more in the larger cell). It leaves out the energy to form the defect, and any trapping at others.", "method": "Plane-wave PAW DFT in our DFT code, on the host's r²SCAN lattice, with the supercell fixed and all atoms free. Forms were relaxed from many starts and joined by climbing-image elastic bands, in r²SCAN at 420 eV, in 80 sites with one mean-value k-point. The search then went on from its low forms and hops in 270 sites with one mean-value k-point. In all it took 101 relaxations and 58 bands in r²SCAN. r²SCAN's barrier is from single points on the deciding structures, at 520 eV with 2×2×2 k-points. HSE06's adds to each of those the change from r²SCAN to HSE06 in the 80-site cell, where both relaxed the forms and the bands. HSE06 had no search of its own. The barrier has no spin polarisation. Single points at 420 eV, with the searches' k-points, then tested the lowest form and the highest saddle against r²SCAN's triplet and, if that lay under 2.5 eV above, against a start with opposite spins. Warnings about magnetism can come from those. A charged cell has a uniform background, and no correction, which would nearly cancel in a barrier. There is no zero-point, thermal, spin–orbit or added dispersion term.", "known_errors": "Against measured barriers of interstitials, r²SCAN missed 13 in covalent semiconductors, mostly silicon, by 0.11 eV on average (at worst 0.75 too low); 5 of H, Li and He in TiO₂, SnO₂ and In₂O₃ by 0.42 eV on average (at worst 1.15 too low); and 10 loosely measured ones, most in nitrides, by 0.43 eV on average (at worst 1.15 too low). HSE06 did about as well. None was of a halogen or in HfO₂, ZrO₂ or Al₂O₃, and a measured barrier can include trapping or be along a harder direction. The search can miss a lower form or path. A second one, with other random starts and twice the effort, moved 3 of 97 barriers by over 0.1 eV. VASP, on the same structures, came within 0.02 eV of 18 r²SCAN barriers of closed-shell defects in hosts with a gap, on average, and 0.11 at worst.", "migration_barrier_eV": {"r2SCAN": 1.4, "HSE06": 1.32}, "r2SCAN_barrier_is_for_travel": "in all three dimensions, to within about 0.05 eV", "directions": {"about": "These are r²SCAN's as relaxed, and those by extent count from form A. Directions and planes are in the conventional cell, and stand for their equivalents, which together may span more dimensions than one path does. All but the lowest had a lighter search, and so are upper bounds.", "r2SCAN_barriers_by_extent_of_travel_eV": {"within the (1 -1 0) plane": 1.4, "in all three dimensions": 1.4}}, "path": {"about": "Structures and energies here are r²SCAN's as relaxed, before the final single points, and energies count from form A. A letter stands for all of a form's copies by symmetry, and a hop may be taken either way. Up to five of the lowest forms are listed, with those on the path. Other atoms than those named may lie well off their sites.", "forms": {"A": {"r2SCAN_energy_eV": 0.0, "is": "Ca between the sites. Nearest to the guest are 4 O at 2.19 Å, 1 Sr at 2.43 Å and 4 O at 2.66 to 2.67 Å."}, "B": {"r2SCAN_energy_eV": 0.08, "is": "Ca between the sites. Nearest to the guest are 4 O at 2.19 Å, 1 Sr at 2.43 Å and 4 O at 2.67 to 2.68 Å."}, "C": {"r2SCAN_energy_eV": 1.69, "is": "Ca 0.4 Å from a site of Sr, with a displaced Sr atom 3.0 Å from it. Nearest to the guest are 4 O at 2.39 to 2.42 Å and 4 O at 2.80 to 2.85 Å."}, "D": {"r2SCAN_energy_eV": 1.72, "is": "Ca on a site of Ti, with a displaced Ti atom 3.2 Å from it. Nearest to the guest are 6 O at 2.16 to 2.22 Å."}}, "hops": [{"hop": 1, "between": ["A", "B"], "largest_moves": "Ca by 1.9 Å and Sr by 1.5 Å", "r2SCAN_energies_along_it_eV": [0.0, 0.16, 0.66, 1.4, 0.61, 0.3, 0.07], "is_the_highest": true}, {"hop": 2, "between": ["B", "B"], "largest_moves": "Ca by 1.1 Å", "r2SCAN_energies_along_it_eV": [0.08, 0.16, 0.44, 1.1, 0.44, 0.22, 0.08]}], "a_sequence_of_hops_that_repeats": [1, 2, 1], "at_the_highest_saddle": "Nearest to the guest are 1 O at 1.98 Å, 4 O at 2.26 to 2.29 Å and 1 Sr at 2.40 Å."}, "r2SCAN_as_relaxed_by_sites_in_the_supercell_eV": {"80": 1.48, "270": 1.4, "80, for the larger cell's form and saddle": 1.52}, "structures": {"about": "The cells are the host's r²SCAN ones. The atoms are those within 4.5 Å of the guest, in Å from it, as r²SCAN relaxed them. The saddle needn't lie beside the lowest form.", "space_group": "I4/mcm (140)", "conventional_cell_ang": [[5.518, 0.0, 0.0], [0.0, 5.518, 0.0], [0.0, 0.0, 7.827]], "supercell_ang": [[-16.554, 0.0, 0.0], [0.0, 16.554, 0.0], [8.277, -8.277, -11.741]], "lowest_form": ["Ca 0.00 0.00 0.00", "O 1.39 1.39 0.95", "O 1.39 -1.41 0.94", "O -1.41 1.39 0.95", "O -1.40 -1.40 0.94", "Sr -0.01 -0.01 -2.43", "O 2.34 0.00 -1.26", "O 0.00 2.34 -1.26", "O -2.36 0.00 -1.26", "O 0.00 -2.36 -1.26", "Sr 0.00 0.00 2.86", "Ti 0.00 -2.82 0.60", "Ti -2.82 0.00 0.60", "Ti 2.83 0.00 0.60", "Ti 0.00 2.83 0.60", "O -0.01 2.99 2.64", "O 2.99 -0.01 2.64", "O -3.00 -0.01 2.64", "O -0.01 -3.00 2.64", "Sr -2.71 -2.71 -1.38", "Sr 2.71 -2.71 -1.38", "Sr -2.71 2.71 -1.38", "Sr 2.71 2.71 -1.38", "O 1.43 1.43 -3.58", "O 1.42 -1.44 -3.58", "O -1.44 1.42 -3.58", "O -1.44 -1.44 -3.57", "O 1.36 4.12 0.48", "O 4.12 1.36 0.48", "O -1.38 4.12 0.48", "O 4.12 -1.38 0.48", "O -4.14 1.36 0.48", "O 1.36 -4.14 0.48", "O -4.14 -1.38 0.48", "O -1.38 -4.14 0.48", "Ti 0.00 2.86 -3.44", "Ti 2.86 0.00 -3.44", "Ti -2.86 0.00 -3.45", "Ti 0.00 -2.86 -3.45"], "highest_saddle": ["Ca 0.00 0.00 0.00", "O 1.03 1.04 1.34", "O -1.88 0.57 1.12", "O 0.59 -1.90 1.08", "O -0.62 2.02 -0.84", "O 2.04 -0.63 -0.84", "Sr -1.09 -1.15 -1.80", "Ti -0.66 2.35 1.15", "Ti 2.37 -0.71 1.14", "O 0.52 0.50 -2.80", "O -2.14 -2.16 0.98", "Sr 2.20 2.16 -0.95", "Sr -0.63 -0.69 3.09", "Ti -3.33 -0.67 0.93", "Ti -0.61 -3.39 0.93", "O -3.39 -0.75 -0.98", "Ti -0.63 2.06 -2.90", "Ti 2.11 -0.68 -2.90", "O -0.74 -3.45 -0.99", "O -2.20 0.69 -2.98", "O 0.72 -2.24 -2.97", "O 2.22 -0.79 3.02", "O -0.76 2.24 3.03", "O 0.52 3.72 1.04", "O 3.72 0.50 1.05", "Sr -3.38 2.06 -0.99", "O -2.21 3.35 0.99", "Sr 2.11 -3.43 -0.99", "O 3.38 -2.23 0.99", "Sr 2.19 2.14 3.09", "O 0.80 3.30 -2.86", "O 3.33 0.77 -2.88"]}, "warnings_in_any_run_including_those_set_aside": {"cutoff_below_recommended": "The cutoff of 420 eV is below the recommended 500 eV.", "changed_orbitals": "An atom's p, d or f electrons moved to other orbitals or atoms between two SCF runs.", "neb_end_point": "The last end point has a residual force of 0.107 eV/Å, so the barrier from this end point is underestimated.", "lost_moment": "An atom or the cell lost its initial magnetic moment."}, "run_times": ["a first look at one charge, with several r²SCAN relaxations side by side, in our DFT code (81 atoms): 168 s on 16 vCPUs (AMD EPYC).", "a stretch of the search, which is many r²SCAN relaxations and elastic bands, in our DFT code, 3 runs (81 to 271 atoms): 2,762 to 6,050 s each on 16 vCPUs (AMD EPYC).", "r²SCAN single point, in our DFT code, 2 runs (81 atoms): 16 to 19 s each on 16 vCPUs (AMD EPYC).", "r²SCAN single point, at the higher cutoff and on the finer mesh, in our DFT code, 5 runs (271 atoms): 337 to 422 s each on 16 vCPUs (AMD EPYC).", "relaxations in r²SCAN and then in HSE06, in our DFT code, 2 runs (81 atoms): 50 to 80 s each on 16 vCPUs (AMD EPYC).", "elastic bands in r²SCAN and then in HSE06, with their ends' relaxations, in our DFT code, 3 runs (81 atoms): 438 to 501 s each on 16 vCPUs (AMD EPYC).", "HSE06 single point, in our DFT code (81 atoms): 49 s on 16 vCPUs (AMD EPYC).", "r²SCAN single points that test a closed shell against spin-polarised states, in our DFT code, 3 runs (81 to 271 atoms): 49 to 464 s each on 16 vCPUs (AMD EPYC)."]}